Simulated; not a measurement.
{"formula": "Pb2(HF2)(PF6)F2", "space_group": "P-1", "property": "Seebeck coefficient against doping and temperature", "of": {"carriers": "holes"}, "method": {"name": "Boltzmann equation at a constant relaxation time, on HSE06's bands with spin–orbit coupling, as our own script fitted them to its levels and r²SCAN's", "program": "The DFT code and BoltzTraP2 26.3.1", "known_error": "In our only tests with gaps over 1 eV in r²SCAN, on three oxides and TiCoSb, whose gaps reach 2.2 eV, it fell short of all 14 measured coefficients, typically by a third. Our checks add no k-points between the lines that a note describes, so a value can occasionally be off by several times what they show, above all where many bands cross near an edge, as in a supercell."}, "notes": ["Each mass is that of one parabolic band with as many holes and the same conductivity or Seebeck coefficient.", "The values without an axis are for grains of all orientations side by side. In so low a symmetry the axes are the conductivity's principal ones, which are found anew at each doping and temperature.", "While one sign of carrier conducts, the coefficient depends on how the relaxation time changes with energy, and not on its length. The second set of values has scattering in proportion to the density of states, which in doped crystals missed measurements by more, nearly always falling short, and sometimes had the wrong sign.", "The highest power factor is sought among the dopings of 10¹⁷ to 10²¹ per cm³ that give the coefficient the carriers' own sign, and leave the Fermi level within 0.5 eV of the gap.", "Doping only moves the Fermi level in the static crystal's bands, which is crude at 10²¹ per cm³. Phonon drag and polarons are left out, and whether the crystal can be so doped or so heated isn't calculated.", "The remaining notes are on the crystal's structure and ground state.", "Without spin–orbit coupling, the gap in r²SCAN+rVV10 of a halide of Tl or Pb is typically about 10% too narrow.", "With spin–orbit coupling a gap in r²SCAN+rVV10 is usually too narrow, so it needn't be nearer the real one than the gap without."], "values": {"net_doping_per_cm3": [1e+18, 1e+19, 1e+20, 1e+21], "seebeck_coefficient_microvolt_per_K": {"300 K": [667, 469, 274, 104], "600 K": [743, 544, 347, 154], "900 K": [779, 581, 382, 186]}, "seebeck_coefficient_with_scattering_by_density_of_states_microvolt_per_K": {"300 K": [618, 420, 226, 60], "600 K": [702, 504, 307, 123], "900 K": [754, 556, 358, 170]}, "seebeck_coefficient_by_axis_microvolt_per_K": {"best conducting": {"300 K": [674, 476, 282, 113], "600 K": [752, 553, 355, 162], "900 K": [780, 582, 384, 184]}, "second": {"300 K": [654, 456, 261, 87], "600 K": [725, 527, 329, 137], "900 K": [777, 579, 382, 192]}, "third": {"300 K": [663, 465, 268, 99], "600 K": [740, 541, 344, 154], "900 K": [775, 577, 379, 182]}}, "conductivity_over_relaxation_time_1e18_per_ohm_m_s": {"300 K": [0.008, 0.08, 0.79, 6.8], "600 K": [0.0064, 0.064, 0.63, 5.6], "900 K": [0.0052, 0.052, 0.51, 4.6]}, "conductivity_over_relaxation_time_by_axis_1e18_per_ohm_m_s": {"best conducting": {"300 K": [0.014, 0.14, 1.4, 13], "600 K": [0.012, 0.12, 1.2, 11], "900 K": [0.0097, 0.097, 0.96, 8.9]}, "second": {"300 K": [0.0077, 0.076, 0.74, 5.9], "600 K": [0.0054, 0.054, 0.53, 4.3], "900 K": [0.0041, 0.041, 0.41, 3.6]}, "third": {"300 K": [0.0027, 0.027, 0.26, 2.1], "600 K": [0.002, 0.02, 0.2, 1.7], "900 K": [0.0016, 0.016, 0.16, 1.5]}}, "fermi_level_below_the_valence_band_top_eV": {"300 K": [-0.14, -0.08, -0.02, 0.08], "600 K": [-0.34, -0.22, -0.09, 0.05], "900 K": [-0.55, -0.37, -0.19, 0.0]}, "conductivity_mass_in_electron_masses": {"300 K": [3.5, 3.5, 3.6, 4.1], "600 K": [4.4, 4.4, 4.5, 5.0], "900 K": [5.5, 5.5, 5.5, 6.1]}, "seebeck_mass_in_electron_masses": {"300 K": [3.8, 3.8, 3.8, 3.8], "600 K": [3.5, 3.4, 3.4, 3.2], "900 K": [3.0, 3.0, 3.0, 2.8]}, "highest_power_factor_over_relaxation_time_1e10_W_per_m_K2_s": {"300 K": 8.2, "600 K": 14, "900 K": 16}, "doping_at_that_power_factor_per_cm3": {"300 K": 5e+20, "600 K": 7e+20, "900 K": 1e+21}, "seebeck_coefficient_at_that_power_factor_microvolt_per_K": {"300 K": 154, "600 K": 179, "900 K": 189}, "gap_of_these_bands_eV": 6.3}, "structure": {"cell": {"a": 4.527, "b": 4.704, "c": 8.717, "alpha": 86.41, "beta": 76.56, "gamma": 81.91}, "sites": [["Pb", "2i", 0.3289, 0.5304, 0.3093], ["P", "1a", 0, 0, 0], ["H", "1f", 0.5, 0, 0.5], ["F", "2i", 0.073, 0.1007, 0.1599], ["F", "2i", 0.1565, 0.2634, 0.9011], ["F", "2i", 0.2126, 0.5209, 0.5842], ["F", "2i", 0.3253, 0.797, 0.963], ["F", "2i", 0.392, 0.0253, 0.3936]], "relaxed_in": "r²SCAN+rVV10", "starting_structure": "a calculated one from the Materials Project"}, "ground_state": {"method": "r²SCAN+rVV10", "program": "dft", "energy_above_hull_meV_per_atom": 0, "magnetic_order": "none"}, "notes_on_the_results": {"notes": ["The bands are r²SCAN's, corrected by a fit to HSE06's own levels at 46 k-points. Near the edges the fit misses a point that is left out of it by about 2 meV, on average.", "The bands have a gap of 6.30 eV, against a gap of 5.43 eV in r²SCAN with spin–orbit coupling.", "Within 0.3 eV of their top, the valence bands have maxima at the zone-boundary point k = (0, 0.5, 0) (one valley) and at the zone-boundary point k = (0.5, 0.5, 0.5) (one valley, 0.09 eV lower). Here k is in the reciprocal axes of the conventional cell. Valleys with a barrier of under 15 meV between them count as one. Where two bands cross, the interpolation can make the crossing look like a valley.", "The sums count the calculated bands' states within 1.2 eV of the band edges, with BoltzTraP2's limit on the Fermi function's argument (fd._FD_XMAX) set to 60. For the second set, our script finds the mean squared velocity at each energy in bins of 0.005 meV, on up to eight randomly shifted k-meshes.", "BoltzTraP2 interpolated the bands from 1,132 k-points that symmetry leaves distinct, and misses further points near the edges by about 1 meV. The crystal's lattice planes lie up to 8.5 Å apart, so each k-point near a band edge was put on a line of 12 across the zone, at right angles to those planes. As a check, the sums were repeated with lines of half as many, and with a Fourier series that is smoother from one line to the next, each time with other random shifts. That changes the given tables of Seebeck coefficients and conductivities by 1% or less, with a coefficient's size taken as at least 86 μV/K and at most 500."]}, "run_times": {"this_property": ["r²SCAN single point (14 atoms, 60 k-points): 8 s on 4 vCPUs (AMD EPYC).", "r²SCAN single point (14 atoms, 240 k-points): 10 s on 16 vCPUs (AMD EPYC).", "r²SCAN single point with band energies (14 atoms, 60 k-points, bands at 209 k-points): 11 s on 16 vCPUs (AMD EPYC).", "r²SCAN single point with band energies, 2 runs (14 atoms, 60 k-points): 12 s (bands at 15 k-points) and 13 s (bands at 39 k-points) on 4 vCPUs (AMD EPYC).", "r²SCAN+SOC single point with band energies, 5 runs (14 atoms, 60 k-points): from 14 s (bands at 14 k-points) to 30 s (bands at 122 k-points) on 16 vCPUs (AMD EPYC), summing to 1.8 min.", "Gaussian-process model of a hybrid's correction to the bands, 3 runs: 1 s each on 4 vCPUs (AMD EPYC), summing to 3 s.", "HSE06+SOC single point with band energies, 2 runs (14 atoms, 24 k-points, light settings): 55 s (bands at 18 k-points) and 1.8 min (bands at 14 k-points) on 16 vCPUs.", "r²SCAN+SOC single point with band energies, 6 runs (14 atoms, 60 k-points, bands at 138 k-points): 27 s to 5.5 min each on 16 vCPUs (Intel Xeon), summing to 8.9 min.", "BoltzTraP2, band interpolation and Boltzmann transport, 3 runs (14 atoms, 4 bands): from 14 s (568 irreducible k-points) to 16 s (1,132 irreducible k-points) on 4 vCPUs (AMD EPYC), summing to 45 s.", "BoltzTraP2, band interpolation and search for valleys (14 atoms, 4 bands, 310 irreducible k-points): 3 s on 4 vCPUs (AMD EPYC).", "Together these used 3.8 vCPU-hours."]}}